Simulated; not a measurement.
{"formula": "BaSrCl4", "space_group": "R-3m", "property": "Bader charges", "method": {"name": "r²SCAN+rVV10, with Bader's analysis of the density", "program": "our DFT code", "known_error": "In our tests on over 100 crystals, our DFT code's and VASP's mean charges of an element differed by 0.01 e in the median, and by about 0.3 e at most, in perchlorates, where our DFT code's match a calculation with all the electrons."}, "notes": ["A Bader charge is not an oxidation state: in a salt it's usually smaller, and in an alloy it also counts how the atoms share the space.", "Our own script averages the atoms' charges, and gives any maximum of the density on a bond between two like atoms of a non-metal or metalloid to those atoms.", "The remaining notes are on the crystal's structure and ground state.", "The gap of a halide in r²SCAN+rVV10 is typically 25 to 35% too narrow, by our tests."], "structure": {"cell": {"a": 5.043, "c": 24.612}, "sites": [["Ba", "3a", 0, 0, 0], ["Sr", "3b", 0, 0, 0.5], ["Cl", "6c", 0, 0, 0.1286], ["Cl", "6c", 0, 0, 0.3787]], "relaxed_in": "r²SCAN+rVV10", "starting_structure": "a calculated one from the Alexandria database"}, "values": {"mean_charges_e": {"Ba": 1.62, "Sr": 1.66, "Cl": -0.82}, "mean_basin_volumes_Å3": {"Ba": 26.0, "Sr": 19.0, "Cl": 32.4}}, "ground_state": {"method": "r²SCAN+rVV10", "program": "our DFT code", "energy_above_hull_meV_per_atom": 22, "magnetic_order": "none"}, "notes_on_the_results": {"notes": ["The basins leave out 3% of the cell, where the density is under 0.001 electrons per bohr³."]}, "run_times": {"this_property": ["Our DFT code, r²SCAN+rVV10 single point with Bader charges (6 atoms, 256 k-points): 16 s on 4 vCPUs (Intel Xeon)."]}}